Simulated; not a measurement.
{"formula": "Ba3Pd9SbP2", "space_group": "P-3m1", "property": "orbital make-up of the electronic states", "method": {"name": "r²SCAN, with Löwdin's projections of the states", "program": "our DFT code", "known_error": "In our tests on 61 crystals, our DFT code and VASP agreed within 0.05 eV on a centre and 1 point on a share nine times in ten, but another choice of orbitals often changes a share by 10 to 60% of itself, and typically moves a centre by 0.1 eV, or by 0.3 for an early metal's d and 0.7 for a metal's p."}, "notes": ["Our DFT code projects the states on free atoms' orbitals, made orthogonal by Löwdin's method, and our own script averages over energy, so counts and shares are approximate.", "A shell's centre is the mean energy of the middle 80% of its filled states, over all its element's atoms, and its marks are the means around their 10% and 90% points. Its count includes its share of the bonds, so a formally empty shell has one too.", "Energies are from the Fermi level, and states are counted down to −12 eV, or −17 for Ba 5p, Sb 5s, Sb 5p and P 3p. A shell may have gaps between its marks, so its centre is a mean and needn't be a level. Weight in a distant band can pull a mark far out, and the centre too.", "Densities of states are of both spins, and are converged to about 5%, except beside narrow peaks and in dips. Those at the Fermi level are averaged over about 0.1 eV, so beside a steep edge they take in its tail.", "The rest of the states lies in shells that aren't named, such as most elements' outer s, or in no orbital, as between the atoms. Most metals' empty p shells aren't projected on, so their neighbours' counts and shares take in part of that weight.", "The empty d shell of Ba is projected on for the shares, and not for the counts.", "The d shell of Ba is wide enough to take in part of the neighbours' states, so its weight at the Fermi level can be too high.", "These states are calculated without spin–orbit coupling, which would split Ba 5p and Sb 5p."], "structure": {"cell": {"a": 6.526, "c": 8.964}, "sites": [["Ba", "1a", 0, 0, 0], ["Ba", "2d", "1/3", "2/3", 0.3628], ["Pd", "3e", 0.5, 0, 0], ["Pd", "6i", 0.1526, 0.8474, 0.7226], ["Sb", "1b", 0, 0, 0.5], ["P", "2d", "1/3", "2/3", 0.8376]], "relaxed_in": "r²SCAN", "starting_structure": "a calculated one from the Alexandria database"}, "values": {"filled_shells": {"Ba 5p": {"electrons_per_atom": 6.0, "centre_eV": -13.42, "lower_mark_eV": -13.7, "upper_mark_eV": -12.4}, "Pd 4d": {"electrons_per_atom": 9.5, "centre_eV": -2.71, "lower_mark_eV": -4.5, "upper_mark_eV": -1.5}, "Sb 5s": {"electrons_per_atom": 1.5, "centre_eV": -10.28, "lower_mark_eV": -10.4, "upper_mark_eV": -7.2}, "Sb 5p": {"electrons_per_atom": 3.8, "centre_eV": -3.32, "lower_mark_eV": -5.6, "upper_mark_eV": -0.6}, "P 3p": {"electrons_per_atom": 3.8, "centre_eV": -4.14, "lower_mark_eV": -6.2, "upper_mark_eV": -0.4}}, "states_at_the_fermi_level_per_eV_per_atom": 0.54, "mean_states_per_eV_per_atom_in_ranges_from_the_fermi_level": {"−1.5 to 0 eV": 0.53, "−0.3 to 0 eV": 0.55, "0 to 0.3 eV": 0.3, "0 to 1.5 eV": 0.23}, "shares_at_the_fermi_level_percent": {"Pd 4d": 48, "P 3p": 18, "Ba 5d": 12, "Sb 5p": 7, "the rest": 15}, "states_at_the_fermi_level_per_eV_per_atom_of_its_element": {"Ba 5d": 0.34, "Pd 4d": 0.43, "Sb 5s": 0.017, "Sb 5p": 0.6, "P 3p": 0.72}}, "ground_state": {"method": "r²SCAN", "program": "our DFT code", "energy_above_hull_meV_per_atom": 110, "magnetic_order": "none"}, "notes_on_the_results": {"notes": ["Within 1.5 eV of the Fermi level the density of states, per eV and atom and averaged over about 0.1 eV, is highest (1.27) at the lower end of that range. Within 1.5 eV of the Fermi level it is lowest (0.16) at +0.30 eV."]}, "run_times": {"this_property": ["Our DFT code, r²SCAN single point with density of states, 2 runs (15 atoms, 196 k-points, 1,152-point k-mesh for the density of states): 46 to 55 s each on 16 vCPUs (Intel Xeon).", "Of these, the runs added for the analysis of the shells (methods run: r²SCAN) used 12 vCPU-minutes.", "Of these, the runs added for the analysis of the Fermi level (methods run: r²SCAN) used 15 vCPU-minutes.", "A calculation may also rest on runs that weren't added for it."]}}